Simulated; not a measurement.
{"material": "amorphous SiO₂/largely crystalline HfO₂ with an oxide layer of 75% Tc and 25% Te", "family": "dipole layers between amorphous silica and largely crystalline hafnia", "design": {"dopant": "Te", "codopant": "Tc", "share": 75}, "added_cations_1e14_per_cm2": {"Tc": 5.44, "Te": 1.81}, "method": "Learned potentials made this structure. NEP89 quenched the two films, and PET-MAD relaxed them, and then, with every mass set to 25 u, melted the middle of the stack at 5000 K, held it at 3200 K for 4.5 ps, cooled it to 1400 K in 9 ps and then to 100 K, and relaxed it. r²SCAN at 500 eV (PAW, Γ point, dipole correction) then relaxed it for up to 12 steps, towards 0.12 eV/Å. Atoms tagged 0 stayed where the potentials put them, and those tagged 2 moved as one body. The undoped stacks' and crystalline oxides' values were calculated beforehand in the DFT code, with the same PAW files. A threshold shift is the vacuum step of a blank, which is the same stack with a layer of HfO₂, less this stack's. In trials with Tc alone, no chain of bonds joined the silica to the hafnia in 8 of 11 cells. The shift of such a cell is that of two separate faces with the oxide between them, and not of a bonded gate stack.", "check_against_measurements": "This method missed its check: for six elements, differences between mean shifts were 0.32 V off, where 0.25 was allowed and predicting no change gives 0.44. That supports a large change's direction, and not its size. The other quantities are unchecked. No measured shift was compared for Tc. No measured shift was compared for Te.", "limits": "There is no silicon channel, gate metal or fixed charge, and the layer was put at the interface by hand. The potentials have no explicit long-range electrostatics. PET-MAD's energies favour large dipoles more than r²SCAN's do, so it probably exaggerates differences between layers. The slab's free faces can set its gap. The melt's height is fixed by an assumed volume for each oxide, which the added thickness mostly repeats.", "note": "This is one small glass. Its step scatters from glass to glass by 0.6 to 1.2 V, depending on the layer, so only the mean of many is a prediction. A state's shares are as the DFT code divides it among the atoms, and another division would give other shares.", "zero_of_the_shifts": "The blank only adds HfO₂ to HfO₂, which should shift nothing, yet its vacuum step lies 0.26 ± 0.05 V from that of the stack with no layer, for an unknown cause. So the zero of these shifts is unsure by about that much, and those from the blank were mostly more negative than the measured ones.", "r2SCAN": {"vacuum_step_hafnia_less_silica_eV": -1.096, "slab_gap_eV": 0.853, "highest_filled_state_shares": {"O": 0.95, "Si": 0.0, "Hf": 0.04, "Tc": 0.0, "Te": 0.01}, "lowest_empty_state_shares": {"O": 0.49, "Si": 0.01, "Hf": 0.01, "Tc": 0.49, "Te": 0.0}, "threshold_shift_V": 0.13, "largest_force_left_eV_per_angstrom": 0.425, "dopants": {"Tc": {"effective_coordination_number": 4.03, "oxygen_bond_angstrom": 1.734, "share_of_its_oxygens_on_Si": 0.16, "share_of_its_oxygens_on_Hf": 0.36}, "Te": {"effective_coordination_number": 3.43, "oxygen_bond_angstrom": 1.945, "share_of_its_oxygens_on_Si": 0.43, "share_of_its_oxygens_on_Hf": 0.57}}, "Si_O_Si_bridges": 44, "oxygens_on_one_Si": 8, "O_O_bonds": 0}, "HSE06_on_that_structure": {"vacuum_step_hafnia_less_silica_eV": -1.182, "slab_gap_eV": 1.697}, "structure_from_the_learned_potentials": {"cell_angstrom": [10.5, 10.5, 32.0], "elements": "O Si Si Si O O O Si O O O O O O O Si O O Si Si O O Si O O Si O O Si O Si O Si O Si O O O Si O O O O O Si Si O O O Si O O O O Si O O Si O O O O O Si O Si O Si Si Si O O O O Hf O O O Hf Hf O Hf O Hf Hf O O Hf O O O O Hf O O O O Hf Hf O O O Hf O O Hf O O O O Hf O Hf Hf O O Hf Hf Hf O O O O O O O O O Hf O O Hf Hf Hf Hf O O O O Hf O O O O O O O Tc Te Tc O O O O O Tc O Tc O O Tc Te O O O O O O O O Tc O O O O O O", "tags": "000101011001010100111011011100010111100000010000100101010111101011000101121212111112222212121112122222221121222112121211212212111121221211222111111111111111111111111111111111111", "positions_angstrom": [[7.743, 0.365, 5.7], [9.655, 6.299, 8.319], [7.18, 1.645, 6.575], [9.689, 7.439, 11.273], [1.966, 5.513, 5.902], [2.532, 4.187, 9.647], [10.245, 7.582, 7.534], [1.783, 8.923, 10.312], [1.368, 10.305, 11.061], [6.762, 8.245, 5.506], [7.498, 1.3, 8.153], [8.93, 1.909, 19.15], [8.402, 5.485, 7.668], [5.591, 8.838, 11.995], [0.429, 5.288, 8.24], [7.569, 0.363, 14.459], [3.124, 0.401, 6.926], [3.268, 7.054, 7.664], [1.522, 7.953, 13.742], [4.938, 5.508, 11.338], [8.924, 6.314, 12.281], [9.973, 4.476, 5.949], [7.989, 5.043, 12.131], [6.509, 5.147, 11.503], [5.882, 6.712, 7.493], [2.567, 3.659, 11.15], [8.506, 8.616, 11.619], [7.084, 10.205, 10.282], [1.796, 0.036, 7.796], [5.55, 1.588, 6.376], [4.544, 6.226, 8.251], [0.447, 8.053, 10.308], [3.195, 3.532, 8.343], [9.161, 6.617, 9.841], [10.262, 3.248, 11.859], [10.058, 2.801, 13.442], [9.506, 6.972, 15.297], [1.057, 1.199, 8.691], [6.973, 10.341, 8.702], [4.412, 6.795, 5.366], [4.245, 4.676, 7.869], [9.366, 8.758, 5.514], [4.045, 2.17, 8.452], [4.756, 6.189, 9.867], [7.913, 9.271, 6.095], [8.308, 4.665, 6.271], [7.144, 5.593, 5.467], [2.264, 9.379, 8.842], [7.737, 4.479, 13.682], [2.872, 6.86, 6.087], [5.365, 10.351, 8.344], [4.47, 6.598, 12.432], [7.734, 9.245, 7.743], [3.161, 8.31, 10.897], [6.051, 6.814, 5.881], [10.399, 1.96, 10.914], [7.751, 3.126, 6.245], [7.118, 9.444, 11.712], [7.931, 3.823, 17.276], [3.023, 8.556, 13.391], [1.997, 6.668, 14.787], [1.903, 3.441, 7.331], [7.706, 1.977, 14.642], [0.908, 4.65, 6.808], [3.987, 4.218, 11.706], [4.105, 8.156, 12.192], [0.64, 10.018, 6.825], [0.274, 8.526, 6.334], [4.538, 0.976, 7.494], [1.229, 1.238, 10.355], [1.712, 7.989, 5.696], [7.199, 0.028, 12.943], [9.095, 7.046, 21.94], [2.26, 5.724, 24.812], [7.947, 0.298, 20.466], [10.233, 2.229, 24.606], [3.132, 3.969, 19.49], [2.261, 9.225, 24.815], [10.038, 2.492, 22.482], [6.149, 2.311, 22.176], [2.988, 8.424, 16.737], [10.498, 5.709, 22.511], [0.328, 3.681, 18.127], [3.727, 9.223, 26.213], [6.391, 0.48, 25.111], [7.506, 2.231, 24.814], [4.978, 5.729, 24.629], [6.391, 7.478, 25.111], [9.884, 10.239, 20.49], [5.022, 0.477, 26.586], [1.403, 5.708, 21.047], [7.837, 3.98, 26.63], [10.076, 9.048, 22.292], [6.448, 4.158, 22.85], [9.038, 4.36, 22.271], [7.504, 9.23, 24.816], [1.365, 8.915, 20.957], [3.726, 2.223, 26.213], [8.983, 2.228, 26.194], [10.276, 7.479, 26.56], [7.835, 0.481, 26.629], [10.232, 5.728, 24.606], [3.725, 5.723, 26.211], [4.978, 9.229, 24.63], [6.188, 6.304, 20.37], [5.994, 9.093, 22.432], [2.578, 7.473, 26.629], [8.232, 1.789, 21.897], [2.579, 3.974, 26.629], [5.022, 7.475, 26.586], [1.147, 0.474, 25.094], [5.291, 0.332, 18.184], [4.647, 5.619, 19.264], [1.146, 3.973, 25.091], [0.578, 0.424, 22.723], [2.578, 0.473, 26.634], [1.32, 0.45, 20.574], [8.983, 5.727, 26.193], [4.614, 2.196, 19.229], [3.29, 0.424, 19.944], [10.277, 3.975, 26.562], [6.268, 9.456, 20.438], [10.274, 0.478, 26.561], [5.022, 3.977, 26.587], [3.5, 7.521, 19.495], [4.979, 2.23, 24.63], [6.044, 0.515, 23.021], [0.807, 2.364, 20.933], [2.624, 7.414, 21.364], [1.059, 7.508, 22.976], [2.261, 2.222, 24.815], [7.368, 5.737, 21.863], [1.146, 7.474, 25.091], [8.982, 9.228, 26.194], [4.481, 9.329, 19.555], [7.505, 5.729, 24.814], [0.908, 3.936, 23.07], [6.317, 1.607, 20.269], [7.836, 7.478, 26.628], [6.391, 3.979, 25.112], [10.232, 9.228, 24.606], [7.775, 8.574, 16.452], [8.887, 3.923, 11.369], [3.917, 5.636, 21.351], [9.813, 1.766, 16.451], [7.995, 4.611, 19.987], [4.805, 7.039, 15.288], [7.598, 5.115, 18.352], [2.773, 4.047, 21.355], [9.647, 8.578, 15.75], [10.237, 8.782, 17.304], [7.827, 10.229, 18.358], [5.251, 3.551, 15.471], [6.511, 7.286, 22.985], [3.842, 1.287, 14.759], [3.314, 6.936, 16.026], [8.803, 6.248, 18.049], [3.804, 2.7, 15.682], [3.464, 5.79, 17.325], [5.611, 3.87, 18.936], [6.594, 9.673, 17.265], [8.872, 3.441, 14.789], [3.619, 2.275, 17.412], [1.161, 4.106, 11.864], [4.135, 8.769, 21.672], [0.987, 0.95, 18.542], [5.532, 8.414, 17.855], [0.484, 7.55, 12.625], [0.75, 8.926, 14.831], [8.114, 9.55, 22.128], [10.256, 2.109, 18.072], [2.511, 2.047, 10.984], [4.326, 2.656, 21.33], [6.404, 0.031, 15.608], [8.936, 10.083, 14.827], [6.168, 5.982, 17.772], [2.499, 3.665, 15.179]]}, "structure_after_r2SCAN": {"cell_angstrom": [10.5, 10.5, 32.0], "elements": "O Si Si Si O O O Si O O O O O O O Si O O Si Si O O Si O O Si O O Si O Si O Si O Si O O O Si O O O O O Si Si O O O Si O O O O Si O O Si O O O O O Si O Si O Si Si Si O O O O Hf O O O Hf Hf O Hf O Hf Hf O O Hf O O O O Hf O O O O Hf Hf O O O Hf O O Hf O O O O Hf O Hf Hf O O Hf Hf Hf O O O O O O O O O Hf O O Hf Hf Hf Hf O O O O Hf O O O O O O O Tc Te Tc O O O O O Tc O Tc O O Tc Te O O O O O O O O Tc O O O O O O", "tags": "000101011001010100111011011100010111100000010000100101010111101011000101121212111112222212121112122222221121222112121211212212111121221211222111111111111111111111111111111111111", "positions_angstrom": [[7.743, 0.365, 5.7], [9.655, 6.299, 8.319], [7.18, 1.645, 6.575], [9.641, 7.505, 11.112], [1.966, 5.513, 5.902], [2.555, 4.169, 9.668], [10.245, 7.582, 7.534], [1.851, 8.923, 10.35], [1.337, 10.296, 11.038], [6.762, 8.245, 5.506], [7.498, 1.3, 8.153], [9.292, 1.697, 19.114], [8.402, 5.485, 7.668], [5.797, 8.828, 11.95], [0.429, 5.288, 8.24], [7.778, 0.455, 14.455], [3.124, 0.401, 6.926], [3.268, 7.054, 7.664], [1.993, 8.173, 13.892], [5.093, 5.524, 11.334], [9.166, 6.43, 12.269], [9.973, 4.476, 5.949], [8.189, 5.145, 12.208], [6.692, 5.273, 11.594], [5.882, 6.712, 7.493], [2.73, 3.617, 11.157], [8.635, 8.731, 11.548], [7.145, 10.296, 10.278], [1.796, 0.036, 7.796], [5.55, 1.588, 6.376], [4.544, 6.226, 8.251], [0.597, 7.905, 10.455], [3.195, 3.532, 8.343], [9.082, 6.732, 9.764], [10.439, 3.287, 11.915], [10.21, 2.79, 13.466], [10.06, 7.235, 15.329], [1.057, 1.199, 8.691], [6.973, 10.341, 8.702], [4.412, 6.795, 5.366], [4.245, 4.676, 7.869], [9.366, 8.758, 5.514], [4.045, 2.17, 8.452], [4.849, 6.185, 9.859], [7.913, 9.271, 6.095], [8.308, 4.665, 6.271], [7.144, 5.593, 5.467], [2.264, 9.379, 8.842], [8.034, 4.617, 13.77], [2.872, 6.86, 6.087], [5.365, 10.351, 8.344], [4.551, 6.622, 12.394], [7.734, 9.245, 7.743], [3.27, 8.41, 10.939], [6.051, 6.814, 5.881], [10.508, 2.028, 10.929], [7.751, 3.126, 6.245], [7.245, 9.548, 11.698], [8.385, 3.987, 17.304], [3.466, 8.744, 13.47], [2.438, 6.879, 14.933], [1.903, 3.441, 7.331], [7.899, 2.065, 14.654], [0.908, 4.65, 6.808], [4.182, 4.183, 11.642], [4.309, 8.206, 12.16], [0.64, 10.018, 6.825], [0.274, 8.526, 6.334], [4.538, 0.976, 7.494], [1.288, 1.247, 10.346], [1.712, 7.989, 5.696], [7.368, 0.088, 12.952], [9.544, 6.692, 21.863], [2.722, 5.363, 24.705], [8.362, -0.008, 20.408], [10.695, 1.868, 24.498], [3.54, 3.656, 19.378], [2.723, 8.864, 24.708], [10.464, 2.151, 22.406], [6.551, 1.959, 22.104], [3.553, 8.424, 17.001], [10.953, 5.364, 22.414], [0.693, 3.561, 18.283], [4.189, 8.862, 26.105], [6.853, 0.119, 25.004], [7.968, 1.87, 24.706], [5.44, 5.368, 24.521], [6.853, 7.117, 25.004], [10.292, 9.906, 20.345], [5.484, 0.116, 26.478], [1.858, 5.383, 20.938], [8.299, 3.619, 26.522], [10.514, 8.706, 22.173], [6.888, 3.799, 22.751], [9.472, 4.016, 22.264], [7.966, 8.869, 24.709], [1.793, 8.594, 20.825], [4.188, 1.862, 26.106], [9.445, 1.867, 26.086], [10.738, 7.118, 26.453], [8.297, 0.12, 26.521], [10.694, 5.366, 24.498], [4.187, 5.362, 26.103], [5.44, 8.868, 24.522], [6.697, 5.918, 20.145], [6.437, 8.737, 22.333], [3.04, 7.112, 26.522], [8.646, 1.462, 21.826], [3.041, 3.612, 26.521], [5.484, 7.114, 26.479], [1.609, 0.112, 24.986], [5.666, 0.088, 18.08], [5.007, 5.299, 19.142], [1.608, 3.612, 24.984], [1.0, 0.078, 22.59], [3.04, 0.112, 26.526], [1.704, 0.148, 20.437], [9.445, 5.366, 26.086], [5.056, 1.932, 19.11], [3.682, 0.142, 19.84], [10.739, 3.614, 26.454], [6.677, 9.151, 20.346], [10.736, 0.117, 26.454], [5.484, 3.616, 26.48], [3.954, 7.218, 19.423], [5.441, 1.869, 24.523], [6.507, 0.152, 22.911], [1.209, 2.042, 20.84], [3.039, 7.109, 21.278], [1.522, 7.165, 22.862], [2.723, 1.861, 24.708], [7.848, 5.35, 21.794], [1.608, 7.113, 24.984], [9.444, 8.867, 26.086], [4.87, 9.042, 19.498], [7.967, 5.368, 24.707], [1.354, 3.588, 22.963], [6.711, 1.273, 20.182], [8.298, 7.117, 26.52], [6.853, 3.618, 25.004], [10.694, 8.867, 24.498], [8.068, 8.524, 16.205], [9.097, 4.044, 11.438], [4.375, 5.32, 21.249], [10.148, 1.803, 16.428], [8.548, 4.418, 19.987], [5.252, 7.099, 15.338], [7.934, 5.169, 18.48], [3.225, 3.742, 21.254], [10.149, 8.866, 15.644], [10.358, 9.127, 17.276], [8.2, 10.028, 18.255], [4.953, 3.888, 15.199], [6.943, 6.918, 22.848], [3.963, 1.424, 14.475], [3.788, 6.994, 16.127], [8.968, 6.481, 18.29], [3.816, 2.688, 15.586], [3.779, 5.665, 17.234], [6.051, 3.59, 18.86], [6.971, 9.491, 17.178], [9.125, 3.487, 14.848], [4.115, 2.079, 17.24], [1.377, 4.072, 11.96], [4.553, 8.462, 21.579], [1.347, 0.792, 18.424], [6.053, 8.181, 17.838], [0.84, 7.838, 12.928], [1.332, 9.236, 15.048], [8.562, 9.193, 22.017], [10.621, 2.006, 18.068], [2.622, 2.001, 10.954], [4.756, 2.379, 21.227], [6.692, 0.045, 15.62], [9.224, 10.204, 14.74], [6.42, 5.794, 17.688], [2.238, 3.336, 15.491]]}, "run_times": ["melt and quench of 2 cells with the learned potential PET-MAD, 64 runs (177 atoms): 2,347 to 5,969 s each on 4 vCPUs (AMD EPYC, Intel Xeon).", "r²SCAN relaxation, 125 runs (177 atoms): 145 to 1,381 s each on 16 vCPUs (AMD EPYC, Intel Xeon).", "HSE06 single point, 3 runs (177 atoms): 746 to 1,164 s each on 16 vCPUs (AMD EPYC)."]}